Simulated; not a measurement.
{"formula": "BS", "space_group": "R-3m", "property": "phonon spectrum", "method": {"name": "harmonic phonons by finite displacements in r²SCAN+rVV10", "program": "The DFT code for the forces and phonopy 4.13 for the interpolation, with our own scripts for the force constants and sums", "known_error": "In our tests of r²SCAN on insulators without moments, the highest optical frequency at Γ, without any longitudinal shift, was typically 1.3% from the measured one (91 crystals) and the entropy at 298 K 1.2% (62), with nine in ten within about 6 and 4%, but one soft polar mode was 30% too low."}, "notes": ["The force constants are from frozen waves at 8 distinct wavevectors, on a superlattice that is at least 12 Å across.", "The LO–TO splitting is from Born charges and ε∞ found by perturbation theory with r²SCAN.", "The sums over the modes are given whether or not the crystal survives to each temperature, and leave out anharmonicity and thermal expansion.", "An instability between the calculated wavevectors could be missed, as could a weak one to a uniform strain.", "The Debye temperature is that of a Debye spectrum with the same mean frequency, and can lie far from the usual one, which rests on the sound waves.", "The dispersion's lines are in the reciprocal axes of the conventional cell, and run from Γ up to the wave that doubles the primitive cell. A point with * is interpolated, which is least sure for the lowest branches, and can make a real mode imaginary. At ζ = 0 the longitudinal modes have their shift for that direction.", "Wavevectors q are in the reciprocal axes of the conventional cell.", "The remaining notes are on the crystal's structure and ground state.", "The gap in r²SCAN+rVV10 is typically 20 to 30% too narrow, by our tests."], "caution": "Some of these results are doubtful; see the notes after them.", "structure": {"cell": {"a": 3.05, "c": 20.446}, "sites": [["B", "6c", 0, 0, 0.0415], ["S", "6c", 0, 0, 0.251]], "relaxed_in": "r²SCAN+rVV10", "starting_structure": "a calculated one from the Open Quantum Materials Database"}, "values": {"has_imaginary_modes": false, "highest_frequency_cm-1": 1046, "optical_frequencies_at_gamma_cm-1": [211, 211, 322, 652, 652, 685, 685, 706, 1046], "frequencies_at_zone_boundary_cm-1": {"q = (0, 0, 3/2)": [35, 35, 61, 209, 209, 315, 652, 652, 685, 685, 707, 1046], "q = (0, 1/2, 1)": [206, 240, 311, 333, 348, 445, 594, 598, 645, 716, 764, 1005], "q = (1/2, 0, 1/2)": [206, 237, 313, 336, 351, 443, 594, 598, 646, 714, 768, 1003]}, "dispersion_cm-1": {"(ζ, 0, 0)": {"ζ = 0": [0, 0, 0, 211, 211, 322, 652, 685, 685, 686, 706, 1046], "ζ = 3/8*": [205, 228, 283, 306, 389, 414, 586, 598, 645, 709, 758, 1005], "ζ = 3/4": [148, 189, 261, 277, 332, 372, 608, 612, 653, 697, 741, 1017], "ζ = 9/8*": [72, 108, 167, 233, 276, 310, 638, 665, 675, 688, 703, 1036], "ζ = 3/2": [206, 240, 311, 333, 348, 445, 594, 598, 645, 716, 764, 1005]}, "(ζ, ζ, 0)": {"ζ = 0": [0, 0, 0, 211, 211, 322, 652, 685, 685, 686, 706, 1046], "ζ = 1/6*": [166, 249, 254, 314, 351, 366, 586, 636, 657, 677, 727, 1009], "ζ = 1/4": [240, 253, 345, 357, 357, 423, 584, 617, 646, 666, 713, 993], "ζ = 1/3*": [276, 276, 296, 381, 424, 426, 576, 619, 620, 678, 679, 987], "ζ = 1/2": [206, 240, 311, 333, 348, 445, 594, 598, 645, 716, 764, 1005]}, "(0, 0, ζ)": {"ζ = 0": [0, 0, 0, 211, 211, 322, 652, 652, 685, 685, 707, 1046], "ζ = 3/8*": [13, 13, 23, 211, 211, 321, 652, 652, 685, 685, 707, 1046], "ζ = 3/4*": [24, 24, 42, 210, 210, 319, 652, 652, 685, 685, 707, 1046], "ζ = 9/8*": [32, 32, 56, 209, 209, 316, 652, 652, 685, 685, 707, 1046], "ζ = 3/2": [35, 35, 61, 209, 209, 315, 652, 652, 685, 685, 707, 1046]}}, "density_of_states": {"bin_width_cm-1": 100, "percent_of_modes": [2, 5, 18, 20, 5, 8, 25, 9, 0, 3, 6]}, "mean_frequency_cm-1": 503, "mean_frequency_by_element_cm-1": {"B": 662, "S": 344}, "debye_temperature_of_the_mean_frequency_K": 965, "widest_gap_cm-1": 219, "branch_groups": [{"branches": 6, "range_cm-1": [0, 445], "kinetic_energy_percent": {"S": 86, "B": 14}}, {"branches": 5, "range_cm-1": [576, 768], "kinetic_energy_percent": {"B": 84, "S": 16}}, {"branches": 1, "range_cm-1": [987, 1046], "kinetic_energy_percent": {"B": 98}}], "zero_point_energy_meV_per_atom": 93.5, "vibrational_free_energy_meV_per_atom": {"50 K": 93, "100 K": 93, "200 K": 89, "298 K": 79, "600 K": 19, "1000 K": -112}, "vibrational_entropy_J_per_K_mol_atoms": {"50 K": 0.3, "100 K": 1.8, "200 K": 6.8, "298 K": 12.1, "600 K": 25.4, "1000 K": 37.1}, "isochoric_heat_capacity_J_per_K_mol_atoms": {"50 K": 0.8, "100 K": 4.0, "200 K": 10.9, "298 K": 15.7, "600 K": 21.7, "1000 K": 23.7}, "isochoric_specific_heat_at_298_K_J_per_g_K": 0.732, "mean_on_site_force_constant_N_per_m": {"B": 308, "S": 264}, "rms_displacement_along_one_axis_at_298_K_Å": {"B": 0.076, "S": 0.071}, "rms_displacement_along_one_axis_at_0_K_Å": {"B": 0.054, "S": 0.044}, "rms_displacement_by_axis_at_298_K_Å": {"B": {"c": 0.088, "perpendicular to c": 0.069}, "S": {"c": 0.086, "perpendicular to c": 0.062}}}, "measured": ["Measured: highest zone-centre phonon 1047 cm⁻¹ (rhombohedral, gamma-GaS type, powder, 300 K, Raman spectroscopy).", "Measured: highest zone-centre phonon 1041 cm⁻¹ (rhombohedral layered r-BS, powder, Raman scattering)."], "ground_state": {"method": "r²SCAN+rVV10", "program": "dft", "energy_above_hull_meV_per_atom": 0, "magnetic_order": "none"}, "notes_on_the_results": {"notes": ["The optical frequencies at Γ are without the shift of the longitudinal modes, which takes none above the highest.", "The zone's boundary is listed only where a wave doubles the cell. The softest mode there has 75% of its kinetic energy on S and 25% on B, and moves the atoms mostly perpendicular to c.", "The displacements are rough, since they rest on long waves that slide layers, chains or molecules past one another."]}, "run_times": {"this_property": ["r²SCAN+rVV10 single point, 5 runs (4 atoms, 512 k-points): 6 to 15 s each on 4 vCPUs (AMD EPYC), summing to 61 s.", "r²SCAN+rVV10 single point, 24 runs: from 6 s (8 atoms, 256 k-points) to 12 s (16 atoms, 128 k-points) on 16 vCPUs, summing to 3.5 min.", "r²SCAN DFPT permittivity and Born charges with their ground state (4 atoms, 200 k-points, further k-points of its own for the field's response): 9 s on 4 vCPUs (Intel Xeon 6975P-C).", "phonopy, phonon spectrum and thermal properties from given force constants (4 atoms): 2 s on 4 vCPUs (AMD EPYC).", "phonopy, phonon density of states from given force constants (4 atoms): 2 s on 4 vCPUs (AMD EPYC).", "phonopy, phonon dispersion from given force constants (4 atoms): 2 s on 4 vCPUs (AMD EPYC).", "Together these used 61 vCPU-minutes."]}}